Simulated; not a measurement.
{"material": "amorphous SiO₂/largely crystalline HfO₂ with an oxide layer of 75% Sr and 25% Y", "family": "dipole layers between amorphous silica and largely crystalline hafnia", "design": {"dopant": "Y", "codopant": "Sr", "share": 75}, "added_cations_1e14_per_cm2": {"Sr": 5.44, "Y": 1.81}, "method": "Learned potentials made this structure. NEP89 quenched the two films, and PET-MAD relaxed them, and then, with every mass set to 25 u, melted the middle of the stack at 5000 K, held it at 3200 K for 4.5 ps, cooled it to 1400 K in 9 ps and then to 100 K, and relaxed it. r²SCAN at 500 eV (PAW, Γ point, dipole correction) then relaxed it for up to 12 steps, towards 0.12 eV/Å. Atoms tagged 0 stayed where the potentials put them, and those tagged 2 moved as one body. The undoped stacks' and crystalline oxides' values were calculated beforehand in the DFT code, with the same PAW files. A threshold shift is the vacuum step of a blank, which is the same stack with a layer of HfO₂, less this stack's.", "check_against_measurements": "This method missed its check: for six elements, differences between mean shifts were 0.32 V off, where 0.25 was allowed and predicting no change gives 0.44. That supports a large change's direction, and not its size. The other quantities are unchecked. Measured with Sr alone, in other stacks: the most negative of five caps of unknown dose (Kirsch et al., Applied Physics Letters, 2008), whose shifts were 0.25 to 0.6 V in size (Sivasubramani et al., VLSI Symposium 2007). Measured with Y alone, in other stacks: −0.14 V for 0.1 nm of its oxide, and −0.22 V for 0.7 nm (Zheng et al., IEEE Transactions on Electron Devices, 2022).", "limits": "There is no silicon channel, gate metal or fixed charge, and the layer was put at the interface by hand. The potentials have no explicit long-range electrostatics. PET-MAD's energies favour large dipoles more than r²SCAN's do, so it probably exaggerates differences between layers. The slab's free faces can set its gap. The melt's height is fixed by an assumed volume for each oxide, which the added thickness mostly repeats.", "note": "This is one small glass. Its step scatters from glass to glass by 0.6 to 1.2 V, depending on the layer, so only the mean of many is a prediction. A state's shares are as the DFT code divides it among the atoms, and another division would give other shares.", "zero_of_the_shifts": "The blank only adds HfO₂ to HfO₂, which should shift nothing, yet its vacuum step lies 0.26 ± 0.05 V from that of the stack with no layer, for an unknown cause. So the zero of these shifts is unsure by about that much, and those from the blank were mostly more negative than the measured ones.", "threshold_shift_of_all_cells_V": {"mean": -1.021, "standard_error": 0.069, "cells": 126, "mean_from_the_stack_with_no_layer": -0.76}, "r2SCAN": {"vacuum_step_hafnia_less_silica_eV": 0.813, "slab_gap_eV": 3.07, "highest_filled_state_shares": {"O": 0.95, "Si": 0.0, "Hf": 0.03, "Y": 0.0, "Sr": 0.02}, "lowest_empty_state_shares": {"O": 0.6, "Si": 0.38, "Hf": 0.0, "Y": 0.0, "Sr": 0.02}, "threshold_shift_V": -1.778, "largest_force_left_eV_per_angstrom": 0.1, "dopants": {"Sr": {"effective_coordination_number": 4.08, "oxygen_bond_angstrom": 2.428, "share_of_its_oxygens_on_Si": 0.55, "share_of_its_oxygens_on_Hf": 0.5}, "Y": {"effective_coordination_number": 3.93, "oxygen_bond_angstrom": 2.19, "share_of_its_oxygens_on_Si": 0.5, "share_of_its_oxygens_on_Hf": 0.38}}, "Si_O_Si_bridges": 42, "oxygens_on_one_Si": 12, "O_O_bonds": 0}, "HSE06_on_that_structure": {"vacuum_step_hafnia_less_silica_eV": 0.758, "slab_gap_eV": 3.979}, "structure_from_the_learned_potentials": {"cell_angstrom": [10.5, 10.5, 29.0], "elements": "O Si Si Si O O O Si O O O O O O O Si O O Si Si O O Si O O Si O O Si O Si O Si O Si O O O Si O O O O O Si Si O O O Si O O O O Si O O Si O O O O O Si O Si O Si Si Si O O O O Hf O O O Hf Hf O Hf O Hf Hf O O Hf O O O O Hf O O O O Hf Hf O O O Hf O O Hf O O O O Hf O Hf Hf O O Hf Hf Hf O O O O O O O O O Hf O O Hf Hf Hf Hf O O O O Hf O O O O Y Sr Sr O O O Sr Sr O O O O O Sr Y Sr O", "tags": "00010101100101010011101101110001011110000001000010010101011110101100010112121211111222221212111212222222112122211212121121221211112122121122211111111111111111111", "positions_angstrom": [[7.743, 0.365, 5.526], [9.655, 6.299, 8.145], [7.18, 1.645, 6.401], [9.027, 6.524, 11.317], [1.966, 5.513, 5.728], [2.732, 3.87, 9.719], [10.245, 7.582, 7.36], [2.5, 8.794, 10.098], [1.606, 1.798, 10.928], [6.762, 8.245, 5.332], [7.498, 1.3, 7.979], [9.946, 0.496, 10.631], [8.402, 5.485, 7.494], [5.593, 0.192, 12.269], [0.429, 5.288, 8.067], [9.617, 0.699, 12.196], [3.124, 0.401, 6.753], [3.268, 7.054, 7.491], [0.675, 8.723, 12.368], [2.38, 3.217, 11.195], [9.364, 4.939, 11.737], [9.973, 4.476, 5.775], [3.986, 7.193, 10.78], [4.188, 7.057, 12.374], [5.882, 6.712, 7.319], [10.277, 3.897, 12.674], [3.886, 9.191, 13.982], [6.918, 2.235, 11.071], [1.796, 0.036, 7.623], [5.55, 1.588, 6.202], [4.544, 6.226, 8.077], [1.599, 9.464, 11.252], [3.195, 3.532, 8.169], [9.199, 6.53, 9.667], [2.995, 2.03, 16.256], [3.647, 1.904, 17.794], [1.84, 0.858, 16.345], [1.057, 1.199, 8.517], [6.973, 10.341, 8.528], [4.412, 6.795, 5.192], [4.245, 4.676, 7.695], [9.366, 8.758, 5.34], [4.045, 2.17, 8.278], [3.62, 2.813, 12.109], [7.913, 9.271, 5.921], [8.308, 4.665, 6.097], [7.144, 5.593, 5.294], [2.264, 9.379, 8.668], [6.222, 2.362, 18.295], [2.872, 6.86, 5.913], [5.365, 10.351, 8.17], [4.82, 6.33, 9.694], [7.734, 9.245, 7.57], [2.391, 7.16, 10.328], [6.051, 6.814, 5.707], [9.967, 2.958, 9.656], [7.751, 3.126, 6.071], [6.861, 0.714, 11.419], [9.805, 2.254, 12.66], [1.658, 7.937, 13.377], [10.089, 7.656, 11.873], [1.903, 3.441, 7.157], [10.077, 4.248, 14.208], [0.908, 4.65, 6.634], [1.295, 4.089, 12.084], [3.284, 7.706, 13.703], [0.64, 10.018, 6.652], [0.274, 8.526, 6.16], [4.538, 0.976, 7.32], [0.334, 1.678, 9.872], [1.712, 7.989, 5.522], [7.128, 10.199, 10.113], [6.067, 7.986, 15.452], [2.2, 5.841, 21.986], [9.954, 2.343, 19.618], [10.173, 2.346, 21.78], [8.638, 9.24, 17.995], [2.201, 9.342, 21.989], [4.816, 2.281, 19.678], [4.651, 5.852, 19.672], [8.831, 0.608, 19.788], [9.955, 5.83, 19.63], [8.786, 7.624, 20.026], [3.666, 9.34, 23.387], [6.331, 0.598, 22.285], [7.446, 2.349, 21.987], [4.918, 5.847, 21.802], [6.331, 7.596, 22.285], [0.855, 4.168, 20.137], [4.961, 0.594, 23.759], [3.412, 9.35, 17.933], [7.777, 4.098, 23.803], [9.916, 9.359, 19.69], [6.06, 4.136, 20.121], [3.584, 3.987, 19.704], [7.443, 9.347, 21.99], [7.006, 0.514, 16.252], [3.666, 2.34, 23.387], [8.923, 2.346, 23.367], [10.216, 7.596, 23.734], [7.775, 0.599, 23.802], [10.172, 5.845, 21.78], [3.665, 5.841, 23.384], [4.918, 9.346, 21.804], [0.823, 7.536, 19.98], [2.113, 0.541, 18.524], [2.518, 7.59, 23.803], [8.733, 2.29, 17.837], [2.518, 4.091, 23.802], [4.962, 7.592, 23.76], [1.087, 0.591, 22.268], [3.56, 0.577, 19.951], [2.063, 7.597, 18.231], [1.086, 4.091, 22.265], [2.493, 3.593, 16.3], [2.518, 0.59, 23.808], [7.338, 4.16, 18.291], [8.923, 5.845, 23.367], [2.08, 4.136, 18.392], [1.369, 7.727, 16.398], [10.217, 4.093, 23.736], [8.552, 5.978, 18.108], [10.214, 0.596, 23.735], [4.962, 4.094, 23.761], [6.093, 7.627, 20.162], [4.919, 2.348, 21.804], [6.1, 0.555, 20.099], [4.022, 1.541, 15.087], [4.682, 9.322, 19.689], [3.569, 7.607, 19.846], [2.201, 2.34, 21.989], [7.414, 7.62, 18.565], [1.086, 7.592, 22.265], [8.922, 9.345, 23.367], [7.396, 0.641, 18.242], [7.445, 5.846, 21.988], [0.833, 9.466, 18.257], [8.848, 4.059, 19.761], [7.776, 7.595, 23.802], [6.331, 4.096, 22.286], [10.172, 9.346, 21.78], [3.327, 5.884, 17.976], [0.824, 0.578, 20.177], [0.788, 5.659, 18.048], [5.168, 9.726, 16.147], [7.894, 3.841, 9.81], [5.202, 5.744, 15.975], [8.084, 0.248, 12.496], [6.058, 9.307, 18.17], [10.483, 10.06, 13.1], [0.139, 9.596, 16.001], [6.465, 8.433, 13.101], [1.036, 2.353, 18.355], [7.038, 4.196, 16.341], [6.043, 5.954, 18.226], [7.559, 6.855, 11.753], [4.103, 8.824, 10.48], [1.23, 5.584, 15.376], [3.763, 0.891, 13.029], [8.261, 2.572, 15.356], [3.359, 6.514, 14.717]]}, "structure_after_r2SCAN": {"cell_angstrom": [10.5, 10.5, 29.0], "elements": "O Si Si Si O O O Si O O O O O O O Si O O Si Si O O Si O O Si O O Si O Si O Si O Si O O O Si O O O O O Si Si O O O Si O O O O Si O O Si O O O O O Si O Si O Si Si Si O O O O Hf O O O Hf Hf O Hf O Hf Hf O O Hf O O O O Hf O O O O Hf Hf O O O Hf O O Hf O O O O Hf O Hf Hf O O Hf Hf Hf O O O O O O O O O Hf O O Hf Hf Hf Hf O O O O Hf O O O O Y Sr Sr O O O Sr Sr O O O O O Sr Y Sr O", "tags": "00010101100101010011101101110001011110000001000010010101011110101100010112121211111222221212111212222222112122211212121121221211112122121122211111111111111111111", "positions_angstrom": [[7.743, 0.365, 5.526], [9.655, 6.299, 8.145], [7.18, 1.645, 6.401], [9.131, 6.551, 11.327], [1.966, 5.513, 5.728], [2.763, 3.896, 9.705], [10.245, 7.582, 7.36], [2.555, 8.822, 10.096], [1.595, 1.854, 10.884], [6.762, 8.245, 5.332], [7.498, 1.3, 7.979], [9.972, 0.528, 10.61], [8.402, 5.485, 7.494], [5.678, 0.164, 12.233], [0.429, 5.288, 8.067], [9.692, 0.737, 12.182], [3.124, 0.401, 6.753], [3.268, 7.054, 7.491], [0.772, 8.767, 12.367], [2.442, 3.213, 11.173], [9.497, 4.98, 11.74], [9.973, 4.476, 5.775], [4.04, 7.222, 10.765], [4.294, 7.119, 12.34], [5.882, 6.712, 7.319], [10.402, 3.933, 12.676], [3.999, 9.228, 13.96], [6.966, 2.225, 11.018], [1.796, 0.036, 7.623], [5.55, 1.588, 6.202], [4.544, 6.226, 8.077], [1.679, 9.521, 11.246], [3.195, 3.532, 8.169], [9.258, 6.549, 9.67], [3.293, 2.121, 16.154], [3.944, 2.026, 17.684], [2.166, 0.925, 16.202], [1.057, 1.199, 8.517], [6.973, 10.341, 8.528], [4.412, 6.795, 5.192], [4.245, 4.676, 7.695], [9.366, 8.758, 5.34], [4.045, 2.17, 8.278], [3.688, 2.762, 12.042], [7.913, 9.271, 5.921], [8.308, 4.665, 6.097], [7.144, 5.593, 5.294], [2.264, 9.379, 8.668], [6.541, 2.429, 18.172], [2.872, 6.86, 5.913], [5.365, 10.351, 8.17], [4.848, 6.332, 9.681], [7.734, 9.245, 7.57], [2.437, 7.193, 10.342], [6.051, 6.814, 5.707], [9.934, 2.984, 9.592], [7.751, 3.126, 6.071], [6.935, 0.714, 11.397], [9.9, 2.295, 12.638], [1.772, 7.973, 13.348], [10.17, 7.71, 11.867], [1.903, 3.441, 7.157], [10.232, 4.284, 14.202], [0.908, 4.65, 6.634], [1.408, 4.119, 12.073], [3.401, 7.745, 13.704], [0.64, 10.018, 6.652], [0.274, 8.526, 6.16], [4.538, 0.976, 7.32], [0.324, 1.725, 9.845], [1.712, 7.989, 5.522], [7.175, 10.179, 10.101], [6.283, 8.053, 15.335], [2.56, 5.915, 21.861], [10.292, 2.418, 19.503], [10.533, 2.42, 21.654], [8.999, 9.308, 17.862], [2.561, 9.416, 21.864], [5.15, 2.359, 19.569], [5.0, 5.933, 19.556], [9.173, 0.674, 19.668], [10.302, 5.901, 19.515], [9.132, 7.696, 19.908], [4.026, 9.414, 23.261], [6.691, 0.671, 22.159], [7.806, 2.422, 21.862], [5.278, 5.92, 21.677], [6.691, 7.669, 22.16], [1.207, 4.238, 20.007], [5.321, 0.668, 23.634], [3.766, 9.436, 17.799], [8.136, 4.171, 23.678], [10.264, 9.429, 19.582], [6.412, 4.22, 19.985], [3.934, 4.062, 19.6], [7.803, 9.421, 21.864], [7.308, 0.563, 16.159], [4.026, 2.414, 23.261], [9.283, 2.419, 23.242], [10.575, 7.67, 23.609], [8.135, 0.672, 23.677], [10.532, 5.918, 21.654], [4.025, 5.914, 23.259], [5.278, 9.42, 21.678], [1.17, 7.607, 19.854], [2.45, 0.613, 18.414], [2.878, 7.664, 23.678], [9.05, 2.37, 17.736], [2.878, 4.164, 23.677], [5.322, 7.666, 23.634], [1.446, 0.664, 22.142], [3.903, 0.652, 19.822], [2.395, 7.66, 18.114], [1.446, 4.164, 22.139], [2.772, 3.669, 16.159], [2.878, 0.664, 23.682], [7.669, 4.243, 18.193], [9.283, 5.918, 23.242], [2.431, 4.199, 18.294], [1.65, 7.802, 16.294], [10.576, 4.166, 23.61], [8.908, 6.053, 17.981], [10.574, 0.669, 23.61], [5.322, 4.168, 23.635], [6.435, 7.698, 20.04], [5.279, 2.421, 21.678], [6.447, 0.628, 19.971], [4.365, 1.626, 15.022], [5.026, 9.39, 19.58], [3.908, 7.686, 19.709], [2.561, 2.413, 21.863], [7.765, 7.688, 18.456], [1.446, 7.665, 22.139], [9.282, 9.419, 23.242], [7.72, 0.714, 18.164], [7.805, 5.92, 21.862], [1.191, 9.536, 18.153], [9.192, 4.138, 19.649], [8.136, 7.669, 23.676], [6.691, 4.17, 22.16], [10.531, 9.419, 21.654], [3.671, 5.942, 17.859], [1.168, 0.654, 20.049], [1.141, 5.726, 17.936], [5.458, 9.802, 16.101], [7.904, 3.96, 9.946], [5.461, 5.791, 15.886], [8.162, 0.283, 12.47], [6.413, 9.376, 18.066], [10.569, 10.105, 13.08], [0.356, 9.65, 15.97], [6.575, 8.441, 13.04], [1.362, 2.421, 18.229], [7.321, 4.282, 16.249], [6.387, 6.048, 18.103], [7.64, 6.816, 11.721], [4.167, 8.842, 10.408], [1.408, 5.622, 15.366], [3.904, 0.901, 13.071], [8.49, 2.614, 15.309], [3.534, 6.515, 14.659]]}, "run_times": ["melt and quench of 2 cells with the learned potential PET-MAD, 64 runs (161 atoms): 2,506 to 7,075 s each on 4 vCPUs (AMD EPYC, Intel Xeon).", "r²SCAN relaxation, 128 runs (161 atoms): 135 to 1,122 s each on 16 vCPUs (AMD EPYC, Intel Xeon).", "HSE06 single point, 4 runs (161 atoms): 545 to 1,214 s each on 16 vCPUs (AMD EPYC, Intel Xeon)."]}